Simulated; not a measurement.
{"molecule": "RhCp", "what": "The cross section and rate for the ionisation of (cyclopentadienyl)rhodium by electrons, with its polarisability, in the gas", "formula": "C5H5Rh", "ligands": {"Cp": "cyclopentadienyl"}, "about": "Each species is calculated as one molecule in vacuum, in its lowest form found. Molecules are chosen to fill series, and some have never been made.", "series": ["The ions of MCp, in the gas", "The ions of RhX, in the gas", "The ions of RhCp(C2H4)ₙ, in the gas", "The ions of RhCp(CO)ₙ, in the gas"], "method": {"structure": "The lowest form found of the neutral, a triplet, from starts that the learned potential OrbMol-v2 proposed. It was relaxed in ωB97X-D3(BJ), in PySCF.", "cross_section": "The binary-encounter-Bethe (BEB) model of Kim and Rudd (Phys. Rev. A 50, 3954), a formula with no fitted constant, on the binding and kinetic energies of Hartree–Fock orbitals from PySCF 2.15.1. Those are in def2-TZVP. The level with the largest share (84%) of the orbital that ωB97X-D3(BJ)'s ion lacks is moved to ωB97M-V's vertical ionisation energy, as is any that lies above that, and the others keep Hartree–Fock's energies, which are often too deep. The rates depend strongly on those levels, so they're rougher than the peak. It's the total over all the ions that a collision gives, but leaves out excitation followed by autoionisation. Orbitals of like energies are listed together. Atoms beyond Ne have that basis uncontracted, and SBKJC core potentials, after Huo and Kim (Chem. Phys. Lett. 319, 576). Ionisation from those cores is left out.", "on_G₀W₀'s_levels": "The same sum, on ωB97X-D3(BJ)'s orbitals in that basis, with their binding energies from PySCF's G₀W₀ (density-fitted, by analytic continuation), and with no level moved. Each estimates a band of the photoelectron spectrum, without spin–orbit coupling, though beyond about 20 eV a real band often breaks up into satellites. Levels that DFT puts deeper than 40 eV only keep DFT's energies, and are marked so. A level's make-up is Löwdin's, in the free atoms' orbitals. Each spin has levels of its own, which only roughly stand for the ion's multiplets.", "dipole_and_polarisability": "ωB97M-V without its VV10 term, in PySCF, with all electrons in x2c-TZVPPall and diffuse functions. The polarisability is the electronic part alone, from the dipole in small static fields."}, "checks_against_measurements": ["On 1 measured peak cross section of a transition metal's compound, BEB on Hartree–Fock's levels is off by 0.30 Å² (2.0%), but that is too few to judge. BEB on G₀W₀'s levels is off by 9.7%.", "The rates, and the cross sections away from the peak, aren't checked.", "On 23 measured first photoelectron bands of transition metals' compounds (mostly closed shells), G₀W₀ is off by a mean of 0.25 eV (2.6%) and at most 0.7 eV, which passes the limit of 5% that was set beforehand. Their deeper levels aren't checked.", "On 16 measured polarisabilities (of hydrides, halides, three metallocenes and OsO4), ωB97M-V is off by a mean of 0.31 Å³ (3.6%), which passes the limit of 6% that was set beforehand, as do its trends. It had no case like this one, so this counts as unchecked."], "doubts": ["Some of these results are doubtful; see the notes after them."], "vertical_ionisation_energy_eV": {"ωB97M-V": 6.71, "PBE0-D3(BJ)": 6.72, "r²SCAN-D4": 6.65, "B2GP-PLYP-D3(BJ)": 6.77, "CCSD(T)": 6.61}, "Hartree–Fock_orbitals_[binding_eV,kinetic_eV,electrons]": [[7.1, 37.6, 2, "moved to the ionisation energy"], [8.9, 32.1, 2], [9.5, 70.4, 2], [10.5, 69.6, 1], [11.0, 73.1, 2], [11.3, 69.5, 1], [12.7, 62.7, 2], [13.9, 36.8, 4], [14.1, 29.3, 2], [14.7, 34.1, 2], [15.2, 39.4, 2], [19.0, 26.8, 2], [19.8, 35.6, 4], [25.8, 41.2, 4], [31.4, 38.4, 2], [61.1, 64.8, 3], [64.7, 64.8, 2], [66.2, 64.6, 1], [98.9, 43.1, 1], [102.1, 42.9, 1], [305.2, 435.9, 10]], "BEB_cross_section_Å²": {"8 eV": 0.397, "10 eV": 1.23, "12 eV": 2.39, "15 eV": 4.33, "20 eV": 7.85, "30 eV": 12.8, "50 eV": 16.7, "70 eV": 17.5, "100 eV": 17.0, "200 eV": 13.6, "500 eV": 8.05, "1000 eV": 4.9}, "its_peak": {"eV": 72, "Å²": 17.5}, "BEB_rate_coefficient_for_Maxwellian_electrons_m³_per_s": {"kT = 2 eV": {"value": 1.5e-15, "with_the_methods'_highest_and_lowest_ionisation_energies": [1.4e-15, 1.5e-15]}, "kT = 3 eV": {"value": 7.4e-15, "with_the_methods'_highest_and_lowest_ionisation_energies": [7.2e-15, 7.6e-15]}, "kT = 5 eV": {"value": 3.4e-14, "with_the_methods'_highest_and_lowest_ionisation_energies": [3.3e-14, 3.4e-14]}, "kT = 10 eV": {"value": 1.4e-13, "with_the_methods'_highest_and_lowest_ionisation_energies": [1.4e-13, 1.4e-13]}}, "on_G₀W₀'s_levels": {"G₀W₀_levels_[binding_eV,kinetic_eV,electrons,make-up]": [[6.7, 49.3, 2, "64% C 2p, 34% Rh 4d"], [7.5, 69.0, 2, "94% Rh 4d"], [8.0, 69.0, 1, "91% Rh 4d"], [8.4, 70.5, 2, "95% Rh 4d"], [8.7, 70.4, 1, "92% Rh 4d"], [9.1, 38.3, 2, "75% C 2p, 23% Rh 4d"], [10.4, 54.7, 2, "54% Rh 4d, 42% C 2p"], [12.8, 27.9, 1, "89% C 2p"], [12.9, 37.2, 4, "78% C 2p"], [13.1, 27.8, 1, "89% C 2p"], [13.7, 35.7, 4, "66% C 2p, 26% H 1s"], [17.4, 26.9, 2, "54% C 2p, 29% H 1s"], [17.8, 36.6, 4, "48% C 2p, 25% C 2s"], [22.3, 42.1, 4, "55% C 2s, 29% C 2p"], [26.7, 39.1, 2, "62% C 2s, 24% C 2p"], [54.5, 65.1, 3, "99% Rh 4p", "DFT's"], [56.0, 65.1, 3, "100% Rh 4p", "DFT's"], [88.5, 43.7, 2, "98% Rh 4s", "DFT's"], [279.5, 435.4, 10, "99% C 1s", "DFT's"]], "BEB_cross_section_Å²": {"8 eV": 0.404, "10 eV": 1.73, "12 eV": 3.34, "15 eV": 5.99, "20 eV": 10.2, "30 eV": 15.8, "50 eV": 20.1, "70 eV": 20.8, "100 eV": 20.1, "200 eV": 15.9, "500 eV": 9.34, "1000 eV": 5.67}, "its_peak": {"eV": 70, "Å²": 20.8}, "BEB_rate_coefficient_for_Maxwellian_electrons_m³_per_s": {"kT = 2 eV": 1.9e-15, "kT = 3 eV": 9.8e-15, "kT = 5 eV": 4.4e-14, "kT = 10 eV": 1.8e-13}, "agreement": "Its first level, at 6.70 eV, is 1% below ωB97M-V's vertical ionisation energy without its spin–orbit shift. Its peak is 19% above that on Hartree–Fock's levels, and its rate at kT = 3 eV is 34% above theirs."}, "in_ωB97M-V": {"dipole_moment_D": 1.66, "mean_polarisability_Å³": 12.7}, "atoms_in_ωB97X-D3(BJ)_Å": "Rh 0.000 0.000 0.000; C 1.218 1.402 -1.270; C -0.161 1.592 -1.581; C -0.818 2.057 -0.403; C 0.155 2.153 0.635; C 1.413 1.747 0.100; H 1.986 1.085 -1.960; H -0.620 1.444 -2.547; H -1.862 2.321 -0.321; H -0.023 2.503 1.641; H 2.355 1.736 0.630", "notes_on_the_results": {"doubts": ["In the reference determinant of B2GP-PLYP-D3(BJ), RhCp⁺ at the neutral's structure is a mixture of spins (⟨S²⟩ is 1.07, against 0.75 for a pure doublet), which makes B2GP-PLYP-D3(BJ) less sure."]}, "run_times": ["ωB97X-D3(BJ) relaxations of a neutral species, with its vibrations, and its single points in four functionals and with spin–orbit coupling, and its ions at that structure, its Hartree–Fock orbitals and its dipole in small fields, in PySCF (11 atoms): 1,481 s on 8 vCPUs (AMD EPYC).", "ωB97X-D3(BJ) single points of a neutral and its cation, with the neutral's Hartree–Fock orbitals and G0W0 levels, in PySCF (11 atoms): 125 s on 4 vCPUs (AMD EPYC)."]}